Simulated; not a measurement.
{"formula": "Sr6Bi2ON", "space_group": "Fm-3m", "property": "Bader charges", "method": {"name": "r²SCAN+rVV10, with Bader's analysis of the density", "program": "our DFT code", "known_error": "In our tests on over 100 crystals, our DFT code's and VASP's mean charges of an element differed by 0.01 e in the median, and by about 0.3 e at most, in perchlorates, where our DFT code's match a calculation with all the electrons."}, "notes": ["A Bader charge is not an oxidation state: in a salt it's usually smaller, and in an alloy it also counts how the atoms share the space.", "Our own script averages the atoms' charges, and gives any maximum of the density on a bond between two like atoms of a non-metal or metalloid to those atoms.", "Electrons between the atoms, as in an electride, count as an atom's unless the density has a maximum there.", "The values leave out spin–orbit coupling."], "structure": {"cell": {"a": 10.333}, "sites": [["Sr", "24e", 0.2519, 0, 0], ["Bi", "8c", 0.25, 0.25, 0.25], ["O", "4a", 0, 0, 0], ["N", "4b", 0.5, 0.5, 0.5]], "relaxed_in": "r²SCAN+rVV10", "starting_structure": "a calculated one from the Alexandria database"}, "values": {"mean_charges_e": {"Sr": 1.32, "Bi": -2.16, "O": -1.56, "N": -2.02}, "mean_basin_volumes_Å3": {"Sr": 20.6, "Bi": 57.2, "O": 17.6, "N": 20.1}}, "ground_state": {"method": "r²SCAN+rVV10", "program": "our DFT code", "energy_above_hull_meV_per_atom": 34, "magnetic_order": "none"}, "notes_on_the_results": {"notes": ["The remaining notes are on the crystal's structure and ground state.", "The crystal's relaxation began in space group I4/mmm with 10 atoms in the primitive cell, and ended within 0.03 Å of the higher symmetry of space group Fm-3m."]}, "run_times": {"this_property": ["Our DFT code, r²SCAN+rVV10 single point with Bader charges (10 atoms, 7×7×7 k-mesh): 23 s on 4 vCPUs (AMD EPYC)."]}}